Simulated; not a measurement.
{"formula": "MoZn13", "space_group": "C2/m", "property": "orbital make-up of the electronic states", "method": {"name": "r²SCAN, with Löwdin's projections of the states", "program": "our DFT code", "known_error": "In our tests on 61 crystals, our DFT code and VASP agreed within 0.05 eV on a centre and 1 point on a share nine times in ten, but another choice of orbitals often changes a share by 10 to 60% of itself, and typically moves a centre by 0.1 eV, or by 0.3 for an early metal's d and 0.7 for a metal's p."}, "notes": ["Our DFT code projects the states on free atoms' orbitals, made orthogonal by Löwdin's method, and our own script averages over energy, so counts and shares are approximate.", "A shell's centre is the mean energy of the middle 80% of its filled states, over all its element's atoms, and its marks are the means around their 10% and 90% points. Its count includes its share of the bonds, so a formally empty shell has one too.", "In our tests against measurement (in arXiv:1505.05245 and arXiv:2007.11150), r²SCAN put the d states of Zn and Cd 1.6 to 3.2 eV too high.", "Energies are from the Fermi level, and states are counted down to −17 eV. A shell may have gaps between its marks, so its centre is a mean and needn't be a level. Weight in a distant band can pull a mark far out, and the centre too.", "Densities of states are of both spins, and are converged to about 5%, except beside narrow peaks and in dips. Those at the Fermi level are averaged over about 0.1 eV, so beside a steep edge they take in its tail."], "caution": "Some of these results are doubtful; see the notes after them.", "structure": {"cell": {"a": 10.56, "b": 7.752, "c": 5.215, "beta": 100.45}, "sites": [["Mo", "2a", 0, 0, 0], ["Zn", "2c", 0, 0, 0.5], ["Zn", "4i", 0.2339, 0, 0.887], ["Zn", "4i", 0.3795, 0, 0.5396], ["Zn", "8j", 0.0743, 0.2898, 0.8038], ["Zn", "8j", 0.1747, 0.1905, 0.303]], "relaxed_in": "r²SCAN", "starting_structure": "a calculated one from the Open Quantum Materials Database"}, "values": {"filled_shells": {"Mo 4d": {"electrons_per_atom": 6.5, "centre_eV": -2.05, "lower_mark_eV": -5.8, "upper_mark_eV": -0.7}, "Zn 3d": {"electrons_per_atom": 10.0, "centre_eV": -7.66, "lower_mark_eV": -8.3, "upper_mark_eV": -7.1}}, "states_at_the_fermi_level_per_eV_per_atom": 0.22, "mean_states_per_eV_per_atom_in_ranges_from_the_fermi_level": {"−1.5 to 0 eV": 0.35, "−0.3 to 0 eV": 0.22, "0 to 0.3 eV": 0.24, "0 to 1.5 eV": 0.26}, "shares_at_the_fermi_level_percent": {"Mo 4d": 26, "Zn 3d": 3, "the rest": 71}, "states_at_the_fermi_level_per_eV_per_atom_of_its_element": {"Mo 4d": 0.81, "Zn 3d": 0.006}}, "ground_state": {"method": "r²SCAN", "program": "our DFT code", "energy_above_hull_meV_per_atom": 22, "magnetic_order": "none"}, "notes_on_the_results": {"notes": ["Within 1.5 eV of the Fermi level the density of states, per eV and atom and averaged over about 0.1 eV, is highest (0.55) at the lower end of that range. Within 1.5 eV of the Fermi level it is lowest (0.18) at −0.35 eV.", "The rest of the states lies in shells that aren't named, such as most elements' outer s, or in no orbital, as between the atoms. At the Fermi level it is so large that the named shells are a poor description. Most metals' empty p shells aren't projected on, so their neighbours' counts and shares take in part of that weight."]}, "run_times": {"this_property": ["Our DFT code, r²SCAN single point with density of states (14 atoms, 252 k-points, 1,573-point k-mesh for the density of states): 71 s on 16 vCPUs (AMD EPYC)."]}}